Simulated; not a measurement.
{"formula": "SrHgGeS4", "space_group": "Ama2", "property": "refractive index and optical absorption", "method": {"name": "r²SCAN+rVV10 by independent particles, moved to HSE06's gap, without excitons, local fields, phonons or spin–orbit coupling", "program": "dft", "known_error": "In our tests on 54 crystals with direct gaps over 1.2 eV, it missed the refractive index measured below the gap by 3% on average, while Abbe numbers were about a quarter too high, and absorption near the edge was often only half the measured."}, "notes": ["If p, d or f levels of Hg form a band edge, spin–orbit coupling mixes them, which can brighten a weak or forbidden transition, though not one that parity forbids, and can shrink the spread between polarisations.", "The onsets share the error of HSE06's gap. In our tests on 150 semiconductors to which it gave 1 to 4 eV, HSE06 missed the measured gap by 0.3 eV on average, and was up to about 1 eV too narrow in ionic ones.", "Coordinates of k are in the reciprocal axes of the conventional cell.", "The remaining notes are on the crystal's structure and ground state.", "The gap in r²SCAN+rVV10 is typically 20 to 30% too narrow, by our tests."], "values": {"refractive_index_at_long_wavelengths": 2.37, "electronic_permittivity": 5.6, "refractive_index_at_589_nm": 2.5, "refractive_index_at_589_nm_by_polarisation": {"along a": 2.39, "along b": 2.45, "along c": 2.64}, "birefringence_at_long_wavelengths": 0.223, "birefringence_at_589_nm": 0.258, "abbe_number": 14, "onset_of_direct_absorption_at_1_per_μm_eV": 3.4, "onset_above_band_gap_eV": 0.5, "onset_of_direct_absorption_at_10_per_μm_eV": 3.63, "direct_absorption_at_589_nm_per_μm": 0, "efficiency_of_an_ideal_solar_cell_0.5_μm_thick_by_direct_absorption_percent": 1.8}, "structure": {"cell": {"a": 10.33, "b": 10.274, "c": 6.448}, "sites": [["Sr", "4a", 0, 0, 0], ["Hg", "4b", 0.25, 0.1718, 0.449], ["Ge", "4b", 0.25, 0.285, 0.9846], ["S", "4b", 0.25, 0.0962, 0.8065], ["S", "4b", 0.25, 0.4372, 0.7479], ["S", "8c", 0.0792, 0.2732, 0.1943]], "relaxed_in": "r²SCAN+rVV10", "starting_structure": "a calculated one, made by putting other elements into a structure from the Materials Project or the Crystallography Open Database and relaxing it with the learned potential PET-OMat"}, "ground_state": {"method": "r²SCAN+rVV10", "program": "dft", "energy_above_hull_meV_per_atom": 0, "magnetic_order": "none"}, "notes_on_the_results": {"notes": ["Every transition is moved up by 0.70 eV, which makes the least direct gap 2.91 eV, as in HSE06. That is also its band gap.", "The transition across r²SCAN+rVV10's least direct gap, at the zone-boundary point k = (0, 1, 0), is forbidden or nearly so: its Kane energy 2|p|²/m is under 0.01 eV. The first transition at that point whose mean Kane energy is 1 eV or more lies 1.85 eV higher.", "Direct absorption that is under 1 per μm, but can still matter in a thick piece, begins at the least direct gap of 2.91 eV.", "Some polarisation reaches 1 per μm at 3.29 eV, and at 3.47 eV all of them do, a spread of 0.18 eV. By axis, it is first reached at 3.29 eV along a, 3.47 eV along b and 3.45 eV along c.", "Up to 10 eV, the mean ε₂, smoothed by 0.1 eV, has peaks of 7.1 at 5.1 eV and 8.8 at 7.2 eV.", "Sunlight (AM1.5G) offers 2.4 mA/cm² above the band gap of 2.91 eV, of which a film 500 nm thick on a mirror, with no reflection at its front, absorbs 0.8. With only the radiative loss of a perfect absorber with that gap, a film's efficiency would be 1.8%."]}, "run_times": {"this_property": ["HSE06 single point with band energies (14 atoms, 32 k-points, bands at 1 k-point): 16 s on 16 vCPUs (AMD EPYC).", "r²SCAN+rVV10 single point with independent-particle optics (14 atoms, 48 k-points, 24-point k-mesh for the optics, 141 bands, k·p interpolation between the k-points): 2.0 min on 4 vCPUs (Intel Xeon).", "r²SCAN+rVV10 single point with independent-particle optics (14 atoms, 48 k-points, 1 k-point for the optics, 35 empty bands): 28 s on 4 vCPUs (AMD EPYC).", "Together these used 14 vCPU-minutes."]}}